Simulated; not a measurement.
{"material": "A free film of α-PbO₂-type (Pbcn) TiO2 with (100) faces, 6 layers of cations thick, at its crystal's own lattice, bare", "series": ["A free film of TiO2, about 1.5 nm thick, at its crystal's own lattice, bare. What changes is the phase and its face.", "A free film of a compound in the phase α-PbO₂-type (Pbcn) with (100) faces, 6 layers of cations thick, at its crystal's own lattice, bare. What changes is the compound.", "A free film of α-PbO₂-type (Pbcn) TiO2 with (100) faces, at its crystal's own lattice, bare. What changes is the thickness.", "A free film of α-PbO₂-type (Pbcn) TiO2 with (100) faces, 6 layers of cations thick, at its crystal's own lattice, with both faces ended alike. What changes is the ending."], "method": "Plane-wave PAW DFT in VASP 6.6.1, with static nuclei and a 600 eV cutoff, on a neutral periodic film of Ti12O24 with 14 Å of vacuum and a dipole correction. It was cut from the crystal's r²SCAN+rVV10 structure (indexed on a cell of 4.535, 5.497 and 4.885 Å at 90.0°, 90.0° and 90.0°), with a face of 4.885 × 5.497 Å at 90.0°. Energies are on a 2×2 k-mesh that is shifted off Γ. Levels are on a 4×2 one with Γ, which can miss a band's edge, and so are HSE06's energies, as differences from r²SCAN+rVV10's. One-shot HSE06 is HSE06's energy and levels on r²SCAN+rVV10's orbitals, without self-consistency. There is no vibrational energy, substrate or electrode. The learned potential PET-MAD, with an electrostatic term of ours, relaxed 154 arrangements of a face on 1 cut between the layers of cations, with the inside held, and then 10 whole films. With its steps, r²SCAN+rVV10 relaxed 1 structure. No larger cell was searched, and no other phase unless the film fell into it. Every atom was free, with no symmetry. The other functionals' values are single points on that structure and on its crystal's. By our own marks, a film keeps its phase if at most a twentieth of its middle layers' bonds break, as few are new, and as vectors they lie within 0.35 Å of the crystal's on average. A bond that moves by over 1.2 Å counts as broken.", "known_errors": ["r²SCAN+rVV10's bare surface energies, as means over Wulff shapes, against 17 measured on oxides, nearly all by calorimetry on powders: 28% off on average (our mark is 25%), and 7 are too large in size; the changes between them are 79% off (mark 50%), and 37 of 49 go the right way. This missed our marks. The measurements disagree too: monoclinic ZrO2 has 3.45 J/m² by its heat of solution (Radha et al., 2009), and 1.93 by that of adsorbing water (Drazin and Castro, 2015).", "r²SCAN+rVV10's shifts of the outer atoms, against 18 from diffraction on TiO2, Al2O3, MgO and ZnO: 64% off on average (our mark is 40%), and 12 are too large in size; 16 of 18 have the right sign. This missed our marks.", "The crystals' ionisation energies in HSE06, one-shot or self-consistent, against 9 from photoemission on oxides and GaN: 7% off on average (our mark is 10%), and 3 are too large in size; the changes between them are 71% off (mark 50%), and 24 of 27 go the right way. This missed our marks.", "A search with twice the effort, from another seed, found a lower form, by over 0.02 J/m², in 0 of 40 bare films that keep their phase. The largest gain was 0.00 J/m², or 0% of their mean surface energy.", "The records give the forms so found, but a film with no such start may have missed as much.", "In PBEsol, Quantum ESPRESSO's energies for each area differ from VASP's by 1.1% on average, in 82 of our bare films.", "On average over the 83 of our bare TiO2 films that had both, one-shot HSE06 differs from self-consistent HSE06 by 1.2% in the energy for each area, -0.04 eV (-0.4%) in the ionisation energy and +0.40 eV (+10.1%) in the gap.", "All these functionals put the anatase, brookite and α-PbO₂-type crystals under rutile, but calorimetry has the first two 27 and 7 meV per cation over it (Ranade et al., 2002), so comparisons of TiO2's phases are biased against rutile."], "thickness_at_the_crystal's_density_nm": 1.36, "r²SCAN+rVV10_phase": "Of the 36 bonds that its middle has as cut, it has broken 0, and it has made 0 new. As vectors they lie 0.06 Å from the crystal's. The coordination there is 5.7. So it keeps its phase.", "energies": {"about": "The film's energy over that of its crystal, for the area of its two faces, so it's their mean.", "surface_energy_J_per_m2": {"r²SCAN+rVV10": 1.725, "r²SCAN": 1.478, "PBEsol": 1.299, "LDA": 1.511, "one-shot HSE06": 1.283, "spread_as_percent_of_the_main_value": 26}, "the_compound's_usual_phase": "rutile (P4₂/mnm)", "the_film's_energy_over_that_phase's_crystal_meV_per_cation": {"r²SCAN+rVV10": 455.3, "r²SCAN": 393.4, "PBEsol": 340.0, "LDA": 394.0, "one-shot HSE06": 349.6}, "its_own_crystal's_part_of_that_meV_per_cation": {"r²SCAN+rVV10": -26.6, "r²SCAN": -19.5, "PBEsol": -23.0, "LDA": -28.2, "one-shot HSE06": -8.7}}, "r²SCAN+rVV10_stress": {"about": "The film's stress beyond its crystal's, as the mean of its two faces. It's positive where a face would shrink, and x is along the cell's first axis.", "surface_stress_N_per_m": {"xx": -5.84, "yy": -1.29, "xy": 0.0}}, "levels_eV": {"the_top's_vacuum_over_the_bottom's": {"r²SCAN+rVV10": 0.0, "r²SCAN": 0.0, "PBEsol": 0.0, "LDA": 0.0}, "about_the_edges": "Against the vacuum beside each face. The film's own edges are its last filled and first empty levels, wherever in the film they lie. The crystal's edges are those of the bulk, placed by the mean potential at the middle layers' cations, so they leave out surface states and confinement.", "the_film's_own_edges": {"r²SCAN+rVV10": {"top": {"ionisation_energy": 8.12, "electron_affinity": 5.15}, "bottom": {"ionisation_energy": 8.13, "electron_affinity": 5.15}, "gap": 2.98}, "one-shot HSE06": {"top": {"ionisation_energy": 8.83, "electron_affinity": 4.28}, "bottom": {"ionisation_energy": 8.83, "electron_affinity": 4.28}, "gap": 4.56}}, "the_crystal's_edges": {"r²SCAN+rVV10": {"top": {"ionisation_energy": 8.17, "electron_affinity": 5.11}, "bottom": {"ionisation_energy": 8.17, "electron_affinity": 5.12}, "gap": 3.05}, "one-shot HSE06": {"top": {"ionisation_energy": 8.83, "electron_affinity": 4.24}, "bottom": {"ionisation_energy": 8.83, "electron_affinity": 4.24}, "gap": 4.59}}}, "r²SCAN+rVV10_structure": {"about": "Coordinations are Hoppe's effective ones, with their weighted bond lengths. An anion's charge is Bader's, with its hydrogens'. A face's anions are those down to 1.2 Å under its outer layer of cations.", "space_group_within_0.05_A": "Pca2_1", "its_cut_leaves_two_like_faces": true, "the_crystal": {"coordination": 5.6, "bond_A": 1.941, "bader_charge_e": 2.35, "anions": ["8 O on 3 cations at 1.97 Å, -1.18 e"]}, "layers_of_cations_from_the_top": {"coordination": [4.5, 5.8, 5.7, 5.7, 5.8, 4.5], "bond_A": [1.863, 1.943, 1.943, 1.943, 1.943, 1.864], "bader_charge_e": [2.24, 2.35, 2.35, 2.35, 2.35, 2.24]}, "spacings_between_them_A": [2.239, 2.256, 2.262, 2.256, 2.239], "their_changes_from_the_crystal's_percent": [-1.3, -0.5, -0.2, -0.5, -1.3], "each_face's_anions_and_any_foreign_ones_inside": {"top": ["2 O on 2 cations at 1.82 Å, -1.04 e", "4 O on 3 cations at 1.96 Å, -1.19 e"], "bottom": ["2 O on 2 cations at 1.82 Å, -1.04 e", "4 O on 3 cations at 1.96 Å, -1.19 e"]}, "cell_A": [[4.885, 0.0, 0.0], [0.0, 5.497, 0.0], [0.0, 0.0, 27.4]], "fractional_positions": {"O": "0.0765 0.5969 0.7439; 0.5764 0.4116 0.7439; 0.4242 0.6314 0.6671; 0.9242 0.3773 0.6671; 0.9208 0.8887 0.6631; 0.4208 0.1198 0.6631; 0.0799 0.1216 0.5858; 0.5799 0.8865 0.5858; 0.0786 0.6233 0.5792; 0.5786 0.3848 0.5792; 0.9160 0.3852 0.5034; 0.4159 0.6222 0.5034; 0.4160 0.1221 0.4966; 0.9160 0.8851 0.4966; 0.0786 0.1227 0.4208; 0.5786 0.8842 0.4208; 0.5799 0.3859 0.4142; 0.0799 0.6209 0.4142; 0.4208 0.6189 0.3369; 0.9208 0.3877 0.3369; 0.9242 0.8762 0.3329; 0.4242 0.1304 0.3329; 0.5765 0.9104 0.2561; 0.0765 0.0959 0.2561", "Ti": "0.7892 0.6218 0.7053; 0.2892 0.3868 0.7053; 0.7333 0.1621 0.6237; 0.2332 0.8463 0.6236; 0.7480 0.6743 0.5413; 0.2482 0.3334 0.5412; 0.7482 0.1740 0.4587; 0.2480 0.8331 0.4587; 0.7332 0.6612 0.3764; 0.2332 0.3455 0.3763; 0.7892 0.1207 0.2947; 0.2891 0.8857 0.2947"}}, "run_times": ["a crystal's r²SCAN+rVV10 relaxation in VASP, with steps from PET-MAD (12 atoms): 394 s on 16 vCPUs (AMD EPYC).", "a search of the faces with the learned potential PET-MAD, 2 runs (36 atoms): 149 to 235 s each on 16 vCPUs (AMD EPYC, Intel Xeon).", "a film's r²SCAN+rVV10 relaxation in VASP, with steps from PET-MAD (36 atoms): 1,471 s on 16 vCPUs (Intel Xeon).", "a film's single points in VASP, in r²SCAN+rVV10, r²SCAN, PBEsol and the LDA, with Bader's charges by critic2 (36 atoms): 712 s on 16 vCPUs (AMD EPYC).", "a film's one-shot HSE06 single point in VASP, after one in r²SCAN+rVV10 (36 atoms): 1,075 s on 16 vCPUs (Intel Xeon).", "a crystal's single points in VASP, in r²SCAN+rVV10, r²SCAN, PBEsol and the LDA, with Bader's charges by critic2, 2 runs (6 to 12 atoms): 170 to 208 s each on 8 vCPUs (AMD EPYC).", "a crystal's one-shot HSE06 single point in VASP, after one in r²SCAN+rVV10, 2 runs (6 to 12 atoms): 259 to 351 s each on 8 vCPUs (AMD EPYC).", "a crystal's single points in VASP, in r²SCAN+rVV10, r²SCAN, PBEsol and the LDA, with Bader's charges by critic2 (12 atoms): 270 s on 16 vCPUs (AMD EPYC).", "a crystal's one-shot HSE06 single point in VASP, after one in r²SCAN+rVV10 (12 atoms): 201 s on 16 vCPUs (Intel Xeon).", "a crystal's r²SCAN+rVV10 relaxation in VASP, with steps from PET-MAD (6 atoms): 218 s on 8 vCPUs (AMD EPYC)."]}